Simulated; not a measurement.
{"formula": "ErRhSi", "space_group": "Pnma", "property": "plasma frequency and Fermi velocity", "method": {"name": "r²SCAN", "program": "Our DFT code and BoltzTraP2 26.3.1", "known_error": "In our tests on 28 metals, its plasma frequencies missed the measured ones by 13% in the median and were mostly too high, most of all in the magnets Fe and FeSn, at 1.7 and 2.6 times the measured."}, "notes": ["BoltzTraP2 interpolated the bands from 425 irreducible k-points. The sums over the Fermi surface are at 300 K, without spin–orbit coupling. The plasma frequency is Drude's, unscreened. All electrons are taken to have one mean free path λ, which isn't calculated. Correlations that make electrons heavier are left out.", "The remaining notes are on the crystal's structure and ground state.", "Er is calculated as trivalent, with its 4f electrons held in the core, so their moment and levels are left out. Its PAW file is pslibrary's, regenerated with an added f projector that was set by agreement with VASP."], "values": {"plasma_frequency_eV": 3.06, "rms_fermi_velocity_1e5_m_per_s": 4.04, "resistivity_times_mean_free_path_1e-16_ohm_m2": 22.1, "lowest_plasma_frequency_eV": 2.57, "highest_plasma_frequency_eV": 3.63, "resistivity_times_mean_free_path_along_best_axis_1e-16_ohm_m2": 15.5, "resistivity_times_mean_free_path_along_worst_axis_1e-16_ohm_m2": 28.6}, "structure": {"cell": {"a": 6.812, "b": 4.203, "c": 7.331}, "sites": [["Er", "4c", 0.0002, 0.25, 0.1911], ["Rh", "4c", 0.3468, 0.25, 0.9323], ["Si", "4c", 0.2049, 0.25, 0.6052]], "relaxed_in": "r²SCAN", "starting_structure": "a calculated one from the Materials Project"}, "ground_state": {"method": "r²SCAN", "program": "our DFT code", "energy_above_hull_meV_per_atom": 0, "magnetic_order_without_4f_moments": "none"}, "notes_on_the_results": {"notes": ["The plasma frequency is 3.63 eV along b, 2.88 along c and 2.57 along a, with a root mean square of 3.06. On their own k-mesh, these sums have 0.38 states per eV and atom at the Fermi level.", "The resistivity times λ is 15.5 × 10⁻¹⁶ Ω m² along b, 27.6 along c and 28.6 along a, with a harmonic mean of 22.1."]}, "run_times": {"this_property": ["Our DFT code, r²SCAN single point with band energies, 5 runs (12 atoms, 224 k-points): from 9 s (bands at 184 k-points) to 20 s (bands at 425 k-points) on 16 vCPUs (AMD EPYC), summing to 72 s.", "BoltzTraP2, band interpolation and Boltzmann transport, 3 runs (12 atoms, 8 bands): from 4 s (72 irreducible k-points) to 5 s (425 irreducible k-points) on 4 vCPUs (AMD EPYC), summing to 14 s.", "Together these used 20 vCPU-minutes."]}}